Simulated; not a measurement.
{"formula": "Mg2FeGe2", "space_group": "C2/m", "property": "orbital make-up of the electronic states", "method": {"name": "r²SCAN, with Löwdin's projections of the states", "program": "our DFT code", "known_error": "In our tests on 61 crystals, our DFT code and VASP agreed within 0.05 eV on a centre and 1 point on a share nine times in ten, but another choice of orbitals often changes a share by 10 to 60% of itself, and typically moves a centre by 0.1 eV, or by 0.3 for an early metal's d and 0.7 for a metal's p."}, "notes": ["Our DFT code projects the states on free atoms' orbitals, made orthogonal by Löwdin's method, and our own script averages over energy, so counts and shares are approximate.", "A shell's centre is the mean energy of the middle 80% of its filled states, over all its element's atoms, and its marks are the means around their 10% and 90% points. Its count includes its share of the bonds, so a formally empty shell has one too.", "Energies are from the Fermi level, and states are counted down to −12 eV, or −17 for Ge 4s and Ge 4p. A shell may have gaps between its marks, so its centre is a mean and needn't be a level. Weight in a distant band can pull a mark far out, and the centre too.", "Densities of states are of both spins, and are converged to about 5%, except beside narrow peaks and in dips. Those at the Fermi level are averaged over about 0.1 eV, so beside a steep edge they take in its tail.", "The rest of the states lies in shells that aren't named, such as most elements' outer s, or in no orbital, as between the atoms. Most metals' empty p shells aren't projected on, so their neighbours' counts and shares take in part of that weight.", "The remaining notes are on the crystal's structure and ground state.", "r²SCAN puts the magnetic metals Cr, Fe and Co too low in energy beside many of their compounds, so one that has been made can seem unstable, most of all where that element is among its competing phases.", "r²SCAN can give a metal moments that are too large, or that the real one lacks, and can choose the wrong order."], "caution": "The crystal's structure or ground state is in some doubt; see the notes after the results.", "values": {"filled_shells": {"Fe 3d": {"electrons_per_atom": 6.9, "centre_eV": -2.47, "lower_mark_eV": -4.2, "upper_mark_eV": -0.6}, "Ge 4s": {"electrons_per_atom": 1.6, "centre_eV": -8.94, "lower_mark_eV": -11.0, "upper_mark_eV": -3.9}, "Ge 4p": {"electrons_per_atom": 3.7, "centre_eV": -3.26, "lower_mark_eV": -6.3, "upper_mark_eV": -0.9}}, "states_at_the_fermi_level_per_eV_per_atom": 0.31, "mean_states_per_eV_per_atom_in_ranges_from_the_fermi_level": {"−1.5 to 0 eV": 0.5, "−0.3 to 0 eV": 0.45, "0 to 0.3 eV": 0.27, "0 to 1.5 eV": 0.4}, "shares_at_the_fermi_level_percent": {"Fe 3d": 49, "Ge 4p": 32, "Ge 4s": 3, "the rest": 16}, "states_at_the_fermi_level_per_eV_per_atom_of_its_element": {"Fe 3d": 0.75, "Ge 4s": 0.024, "Ge 4p": 0.25}}, "structure": {"cell": {"a": 9.952, "b": 4.158, "c": 9.634, "beta": 118.61}, "sites": [["Mg", "4i", 0.0001, 0, 0.171], ["Mg", "4i", 0.1861, 0, 0.6015], ["Fe", "4i", 0.2784, 0, 0.1354], ["Ge", "4i", 0.3499, 0, 0.9271], ["Ge", "4i", 0.4795, 0, 0.6224]], "relaxed_in": "r²SCAN", "starting_structure": "a calculated one from the Alexandria database"}, "ground_state": {"method": "r²SCAN", "program": "our DFT code", "energy_above_hull_meV_per_atom": 125, "magnetic_order": "antiferromagnetic"}, "notes_on_the_results": {"notes": ["Within 1.5 eV of the Fermi level the density of states, per eV and atom and averaged over about 0.1 eV, is highest (0.64) at −0.65 eV. Within 1.5 eV of the Fermi level it is lowest (0.25) at +0.10 eV.", "The remaining notes are on the crystal's structure and ground state.", "In its magnetic order, a distortion strains the crystal by up to 0.5% and shifts atoms by up to 0.03 Å, which is averaged out in the structure that is given."]}, "run_times": {"this_property": ["Our DFT code, r²SCAN single point with density of states (20 atoms, 175 k-points, 936-point k-mesh for the density of states, spin-polarised): 7.2 min on 16 vCPUs (Intel Xeon)."]}}